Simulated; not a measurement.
{"material": "amorphous Ga₀.₈B₀.₂O₁.₀₉N₀.₂₇ on 4H-SiC", "family": "amorphous insulators on GaN and silicon carbide", "design": {"channel": "4H-SiC", "host": "Ga", "guest": "B", "share": 0.2, "nitrogen": 0.2}, "what": "one periodic stack of amorphous Ga₀.₈B₀.₂O₁.₀₉N₀.₂₇ and 4H-SiC(0001), with two interfaces", "formula": "Ga40B10C120H24N16O63Si120", "method": "Quenched from the melt with the learned potential PET-MAD, and partly relaxed in r²SCAN with the channel's inner planes held. The barriers use this stack's line-up, HSE06 edges for the channel, and dielectric-dependent PBE0 edges for the vibrating glass. The channel is two mirrored halves, whose backs are capped with hydrogen and face each other across a gap.", "check_against_measurements": {"summary": "Barriers for holes were compared with 18 photoemission values from three groups, mostly of simple oxides on GaN. A change of insulator within one group's values was 0.63 eV off, against 1.03 eV for predicting no change, but among the metal oxides alone it was hardly better than predicting no change. Barriers for electrons failed the same check (1.6 eV off, no better than no change), and oxynitrides, the interface's own dipole and the other properties are unchecked.", "properties": {"barrier for holes": {"bar": "missed, with an error in a change of 0.63 eV, where 0.5 was allowed and predicting no change gives 1.03", "least_change_taken_as_resolved": "0.65 eV"}}, "failed": {"barrier for electrons": "an error in a change of 1.63 eV, against a bar of 0.50 and 1.60 for predicting no change"}}, "known_limit": "Against 12 measured cases on GaN and SiC, ten of this method's conduction edges were within about 0.8 eV, as often high as low. MgO's was about 3 eV too low, and that of an oxide of Al and Ti 1.5 eV too high. So a change in the barrier for electrons between insulators was no better than predicting none.", "caveats": ["By our own rule, a cell is partly crystallised if its cations' strongest Bragg peak is over half a perfect crystal's. Glassy ones have 0.15 to 0.4 of it, and some lie between.", "The hybrid's gaps of these glasses can miss those of real films by about 2 eV either way. Silica's is 9.9 eV against a measured 8.9 (Afanas'ev and Stesmans, 2000), and MgO's barriers on GaN are 2.3 eV for holes and 0.1 for electrons, against a measured 1.2 and 2.8 (Supardan and colleagues, 2019)."], "quench_ps": 13.8, "partly_crystallised": false, "strongest_bragg_peak_of_the_cations": 0.221, "barriers_ev": {"electrons": -0.422, "holes": 1.608}, "r2scan_gap_at_one_k_point_ev": 2.001, "largest_force_left_ev_angstrom": 0.106, "structure_from_learned_potential": {"lattice_angstrom": [[9.228, 5.328, 0.0], [-9.228, 5.328, 0.0], [0.0, 0.0, 45.357]], "sites_fractional": [["Si", 0.9981, 0.495, 0.6055], ["Si", 0.1685, 0.8328, 0.6039], ["Si", 0.9979, 0.9989, 0.6034], ["Si", 0.1671, 0.3303, 0.6036], ["Si", 0.3338, 0.6626, 0.6039], ["Si", 0.3346, 0.166, 0.6023], ["Si", 0.4985, 0.4967, 0.6032], ["Si", 0.6676, 0.8304, 0.6042], ["Si", 0.5001, 0.9964, 0.6041], ["Si", 0.6657, 0.3268, 0.6044], ["Si", 0.8304, 0.6634, 0.6051], ["Si", 0.8348, 0.1646, 0.6043], ["C", 0.1662, 0.6648, 0.5909], ["C", 0.3338, 0.9981, 0.5901], ["C", 0.166, 0.1639, 0.5896], ["C", 0.3326, 0.4967, 0.5898], ["C", 0.5001, 0.8299, 0.5906], ["C", 0.5021, 0.3322, 0.5898], ["C", 0.6647, 0.6637, 0.5901], ["C", 0.8319, 0.9979, 0.59], ["C", 0.6679, 0.1631, 0.5903], ["C", 0.8319, 0.4965, 0.5912], ["C", 0.0002, 0.8316, 0.5913], ["C", 0.0, 0.3301, 0.5904], ["Si", 0.1663, 0.6662, 0.5491], ["Si", 0.3332, 0.9993, 0.5485], ["Si", 0.1662, 0.1662, 0.5483], ["Si", 0.3331, 0.4995, 0.5484], ["Si", 0.5001, 0.8327, 0.5489], ["Si", 0.5009, 0.3336, 0.5484], ["Si", 0.6662, 0.6661, 0.5487], ["Si", 0.8328, 0.9998, 0.5486], ["Si", 0.6672, 0.1663, 0.5488], ["Si", 0.8329, 0.4993, 0.5494], ["Si", 0.0001, 0.8329, 0.5491], ["Si", 0.9997, 0.3327, 0.5489], ["C", 0.1667, 0.5, 0.5349], ["C", 0.3333, 0.8333, 0.5349], ["C", 0.1667, 1.0, 0.5349], ["C", 0.3333, 0.3333, 0.5349], ["C", 0.5, 0.6667, 0.5349], ["C", 0.5, 0.1667, 0.5349], ["C", 0.6667, 0.5, 0.5349], ["C", 0.8333, 0.8333, 0.5349], ["C", 0.6667, 1.0, 0.5349], ["C", 0.8333, 0.3333, 0.5349], ["C", 0.0, 0.6667, 0.5349], ["C", 0.0, 0.1667, 0.5349], ["Si", 0.1667, 0.5, 0.4932], ["Si", 0.3333, 0.8333, 0.4932], ["Si", 0.1667, 1.0, 0.4932], ["Si", 0.3333, 0.3333, 0.4932], ["Si", 0.5, 0.6667, 0.4932], ["Si", 0.5, 0.1667, 0.4932], ["Si", 0.6667, 0.5, 0.4932], ["Si", 0.8333, 0.8333, 0.4932], ["Si", 0.6667, 1.0, 0.4932], ["Si", 0.8333, 0.3333, 0.4932], ["Si", 0.0, 0.6667, 0.4932], ["Si", 0.0, 0.1667, 0.4932], ["C", 0.1667, 0.6667, 0.4793], ["C", 0.3333, 0.0, 0.4793], ["C", 0.1667, 0.1667, 0.4793], ["C", 0.3333, 0.5, 0.4793], ["C", 0.5, 0.8333, 0.4793], ["C", 0.5, 0.3333, 0.4793], ["C", 0.6667, 0.6667, 0.4793], ["C", 0.8333, 0.0, 0.4793], ["C", 0.6667, 0.1667, 0.4793], ["C", 0.8333, 0.5, 0.4793], ["C", 0.0, 0.8333, 0.4793], ["C", 0.0, 0.3333, 0.4793], ["Si", 0.1667, 0.6667, 0.4376], ["Si", 0.3333, 0.0, 0.4376], ["Si", 0.1667, 0.1667, 0.4376], ["Si", 0.3333, 0.5, 0.4376], ["Si", 0.5, 0.8333, 0.4376], ["Si", 0.5, 0.3333, 0.4376], ["Si", 0.6667, 0.6667, 0.4376], ["Si", 0.8333, 0.0, 0.4376], ["Si", 0.6667, 0.1667, 0.4376], ["Si", 0.8333, 0.5, 0.4376], ["Si", 0.0, 0.8333, 0.4376], ["Si", 0.0, 0.3333, 0.4376], ["C", 1.0, 0.5, 0.4239], ["C", 0.1667, 0.8333, 0.4239], ["C", 0.0, 0.0, 0.4239], ["C", 0.1667, 0.3333, 0.4239], ["C", 0.3333, 0.6667, 0.4239], ["C", 0.3333, 0.1667, 0.4239], ["C", 0.5, 0.5, 0.4239], ["C", 0.6667, 0.8333, 0.4239], ["C", 0.5, 1.0, 0.4239], ["C", 0.6667, 0.3333, 0.4239], ["C", 0.8333, 0.6667, 0.4239], ["C", 0.8333, 0.1667, 0.4239], ["Si", 1.0, 0.5, 0.3821], ["Si", 0.1667, 0.8333, 0.3821], ["Si", 0.0, 0.0, 0.3821], ["Si", 0.1667, 0.3333, 0.3821], ["Si", 0.3333, 0.6667, 0.3821], ["Si", 0.3333, 0.1667, 0.3821], ["Si", 0.5, 0.5, 0.3821], ["Si", 0.6667, 0.8333, 0.3821], ["Si", 0.5, 1.0, 0.3821], ["Si", 0.6667, 0.3333, 0.3821], ["Si", 0.8333, 0.6667, 0.3821], ["Si", 0.8333, 0.1667, 0.3821], ["C", 0.1667, 0.6667, 0.3682], ["C", 0.3333, 0.0, 0.3682], ["C", 0.1667, 0.1667, 0.3682], ["C", 0.3333, 0.5, 0.3682], ["C", 0.5, 0.8333, 0.3682], ["C", 0.5, 0.3333, 0.3682], ["C", 0.6667, 0.6667, 0.3682], ["C", 0.8333, 0.0, 0.3682], ["C", 0.6667, 0.1667, 0.3682], ["C", 0.8333, 0.5, 0.3682], ["C", 0.0, 0.8333, 0.3682], ["C", 0.0, 0.3333, 0.3682], ["H", 0.1667, 0.6667, 0.3446], ["H", 0.3333, 0.0, 0.3446], ["H", 0.1667, 0.1667, 0.3446], ["H", 0.3333, 0.5, 0.3446], ["H", 0.5, 0.8333, 0.3446], ["H", 0.5, 0.3333, 0.3446], ["H", 0.6667, 0.6667, 0.3446], ["H", 0.8333, 0.0, 0.3446], ["H", 0.6667, 0.1667, 0.3446], ["H", 0.8333, 0.5, 0.3446], ["H", 0.0, 0.8333, 0.3446], ["H", 0.0, 0.3333, 0.3446], ["Si", 0.0036, 0.5086, 0.9988], ["Si", 0.1701, 0.8428, 0.9984], ["Si", 0.002, 0.0043, 0.9993], ["Si", 0.1659, 0.3373, 0.0009], ["Si", 0.3349, 0.6713, 0.0014], ["Si", 0.3351, 0.1718, 0.9997], ["Si", 0.5039, 0.5058, 0.0009], ["Si", 0.667, 0.839, 0.9994], ["Si", 0.4998, 0.0073, 0.9999], ["Si", 0.6681, 0.3398, 0.0009], ["Si", 0.8285, 0.6687, 0.999], ["Si", 0.8339, 0.1686, 0.9993], ["C", 0.1685, 0.6734, 0.0138], ["C", 0.3352, 0.0064, 0.0139], ["C", 0.1685, 0.1711, 0.014], ["C", 0.3346, 0.5031, 0.0137], ["C", 0.5019, 0.84, 0.0134], ["C", 0.5004, 0.3378, 0.0142], ["C", 0.6669, 0.6735, 0.0143], ["C", 0.8333, 0.0027, 0.0133], ["C", 0.6682, 0.1702, 0.0136], ["C", 0.8355, 0.5063, 0.0135], ["C", 0.9987, 0.8348, 0.0126], ["C", 0.9989, 0.3373, 0.0134], ["Si", 0.1664, 0.6678, 0.0552], ["Si", 0.3335, 0.0009, 0.0554], ["Si", 0.167, 0.1671, 0.0554], ["Si", 0.3334, 0.5001, 0.0556], ["Si", 0.5006, 0.8349, 0.0554], ["Si", 0.4997, 0.3338, 0.0556], ["Si", 0.6672, 0.6684, 0.0556], ["Si", 0.8332, 0.0002, 0.0552], ["Si", 0.667, 0.167, 0.0554], ["Si", 0.8343, 0.5016, 0.0551], ["Si", 0.9996, 0.8331, 0.0547], ["Si", 0.9994, 0.3338, 0.0552], ["C", 0.1667, 0.5, 0.0693], ["C", 0.3333, 0.8333, 0.0693], ["C", 0.1667, 1.0, 0.0693], ["C", 0.3333, 0.3333, 0.0693], ["C", 0.5, 0.6667, 0.0693], ["C", 0.5, 0.1667, 0.0693], ["C", 0.6667, 0.5, 0.0693], ["C", 0.8333, 0.8333, 0.0693], ["C", 0.6667, 1.0, 0.0693], ["C", 0.8333, 0.3333, 0.0693], ["C", 0.0, 0.6667, 0.0693], ["C", 0.0, 0.1667, 0.0693], ["Si", 0.1667, 0.5, 0.111], ["Si", 0.3333, 0.8333, 0.111], ["Si", 0.1667, 1.0, 0.111], ["Si", 0.3333, 0.3333, 0.111], ["Si", 0.5, 0.6667, 0.111], ["Si", 0.5, 0.1667, 0.111], ["Si", 0.6667, 0.5, 0.111], ["Si", 0.8333, 0.8333, 0.111], ["Si", 0.6667, 1.0, 0.111], ["Si", 0.8333, 0.3333, 0.111], ["Si", 0.0, 0.6667, 0.111], ["Si", 0.0, 0.1667, 0.111], ["C", 0.1667, 0.6667, 0.1249], ["C", 0.3333, 0.0, 0.1249], ["C", 0.1667, 0.1667, 0.1249], ["C", 0.3333, 0.5, 0.1249], ["C", 0.5, 0.8333, 0.1249], ["C", 0.5, 0.3333, 0.1249], ["C", 0.6667, 0.6667, 0.1249], ["C", 0.8333, 0.0, 0.1249], ["C", 0.6667, 0.1667, 0.1249], ["C", 0.8333, 0.5, 0.1249], ["C", 0.0, 0.8333, 0.1249], ["C", 0.0, 0.3333, 0.1249], ["Si", 0.1667, 0.6667, 0.1665], ["Si", 0.3333, 0.0, 0.1665], ["Si", 0.1667, 0.1667, 0.1665], ["Si", 0.3333, 0.5, 0.1665], ["Si", 0.5, 0.8333, 0.1665], ["Si", 0.5, 0.3333, 0.1665], ["Si", 0.6667, 0.6667, 0.1665], ["Si", 0.8333, 0.0, 0.1665], ["Si", 0.6667, 0.1667, 0.1665], ["Si", 0.8333, 0.5, 0.1665], ["Si", 0.0, 0.8333, 0.1665], ["Si", 0.0, 0.3333, 0.1665], ["C", 1.0, 0.5, 0.1803], ["C", 0.1667, 0.8333, 0.1803], ["C", 0.0, 0.0, 0.1803], ["C", 0.1667, 0.3333, 0.1803], ["C", 0.3333, 0.6667, 0.1803], ["C", 0.3333, 0.1667, 0.1803], ["C", 0.5, 0.5, 0.1803], ["C", 0.6667, 0.8333, 0.1803], ["C", 0.5, 1.0, 0.1803], ["C", 0.6667, 0.3333, 0.1803], ["C", 0.8333, 0.6667, 0.1803], ["C", 0.8333, 0.1667, 0.1803], ["Si", 1.0, 0.5, 0.222], ["Si", 0.1667, 0.8333, 0.222], ["Si", 0.0, 0.0, 0.222], ["Si", 0.1667, 0.3333, 0.222], ["Si", 0.3333, 0.6667, 0.222], ["Si", 0.3333, 0.1667, 0.222], ["Si", 0.5, 0.5, 0.222], ["Si", 0.6667, 0.8333, 0.222], ["Si", 0.5, 1.0, 0.222], ["Si", 0.6667, 0.3333, 0.222], ["Si", 0.8333, 0.6667, 0.222], ["Si", 0.8333, 0.1667, 0.222], ["C", 0.1667, 0.6667, 0.236], ["C", 0.3333, 0.0, 0.236], ["C", 0.1667, 0.1667, 0.236], ["C", 0.3333, 0.5, 0.236], ["C", 0.5, 0.8333, 0.236], ["C", 0.5, 0.3333, 0.236], ["C", 0.6667, 0.6667, 0.236], ["C", 0.8333, 0.0, 0.236], ["C", 0.6667, 0.1667, 0.236], ["C", 0.8333, 0.5, 0.236], ["C", 0.0, 0.8333, 0.236], ["C", 0.0, 0.3333, 0.236], ["H", 0.1667, 0.6667, 0.2595], ["H", 0.3333, 0.0, 0.2595], ["H", 0.1667, 0.1667, 0.2595], ["H", 0.3333, 0.5, 0.2595], ["H", 0.5, 0.8333, 0.2595], ["H", 0.5, 0.3333, 0.2595], ["H", 0.6667, 0.6667, 0.2595], ["H", 0.8333, 0.0, 0.2595], ["H", 0.6667, 0.1667, 0.2595], ["H", 0.8333, 0.5, 0.2595], ["H", 0.0, 0.8333, 0.2595], ["H", 0.0, 0.3333, 0.2595], ["N", 0.4335, 0.6183, 0.9082], ["Ga", 0.3632, 0.2364, 0.8878], ["Ga", 0.6142, 0.126, 0.6664], ["O", 0.6571, 0.1151, 0.7539], ["Ga", 0.7676, 0.1479, 0.7209], ["Ga", 0.491, 0.7825, 0.9374], ["O", 0.9676, 0.5631, 0.7824], ["N", 0.6732, 0.0063, 0.69], ["O", 0.4583, 0.9378, 0.8572], ["B", 0.6563, 0.5845, 0.9496], ["Ga", 0.657, 0.4689, 0.8568], ["O", 0.5962, 0.9344, 0.9064], ["O", 0.7902, 0.6511, 0.963], ["O", 0.1812, 0.8281, 0.641], ["N", 0.0243, 0.3641, 0.9038], ["N", 0.9358, 0.032, 0.9034], ["O", 0.8256, 0.3099, 0.6948], ["Ga", 0.4224, 0.5101, 0.8415], ["O", 0.3422, 0.6758, 0.9654], ["Ga", 0.2357, 0.4504, 0.9015], ["Ga", 0.1786, 0.1987, 0.8267], ["O", 0.9142, 0.9155, 0.8458], ["Ga", 0.3388, 0.4892, 0.6686], ["Ga", 0.8785, 0.6538, 0.7606], ["O", 0.5061, 0.0228, 0.9623], ["O", 0.974, 0.6454, 0.6943], ["N", 0.0017, 0.4867, 0.6425], ["Ga", 0.9427, 0.1783, 0.8807], ["Ga", 0.0357, 0.9636, 0.8816], ["O", 0.4916, 0.4902, 0.6402], ["Ga", 0.8228, 0.9898, 0.6649], ["O", 0.1348, 0.1265, 0.7282], ["O", 0.4857, 0.1684, 0.8007], ["N", 0.8302, 0.1668, 0.9596], ["Ga", 0.9958, 0.3434, 0.9454], ["N", 0.0441, 0.8158, 0.7407], ["Ga", 0.8477, 0.9992, 0.9409], ["O", 0.3279, 0.1665, 0.9632], ["O", 0.1788, 0.6702, 0.8709], ["O", 0.6453, 0.5873, 0.9194], ["Ga", 0.9257, 0.2929, 0.8196], ["O", 0.8379, 0.1628, 0.6417], ["Ga", 0.1683, 0.6279, 0.661], ["Ga", 0.9868, 0.8337, 0.7001], ["B", 0.2093, 0.8806, 0.6696], ["N", 0.9853, 0.1679, 0.8365], ["O", 0.4964, 0.9915, 0.6396], ["B", 0.5235, 0.5503, 0.9027], ["O", 0.833, 0.5254, 0.8716], ["O", 0.4408, 0.7968, 0.7367], ["N", 0.7666, 0.9498, 0.8107], ["O", 0.9185, 0.1333, 0.736], ["O", 0.5099, 0.6502, 0.686], ["O", 0.2075, 0.1207, 0.862], ["O", 0.7881, 0.1968, 0.8662], ["Ga", 0.002, 0.8656, 0.8163], ["Ga", 0.1412, 0.0076, 0.7581], ["O", 0.6218, 0.5753, 0.8272], ["Ga", 0.1242, 0.6987, 0.7234], ["O", 0.4915, 0.7176, 0.8446], ["O", 0.1002, 0.5396, 0.7428], ["O", 0.3318, 0.3024, 0.6852], ["B", 0.4868, 0.7937, 0.7651], ["Ga", 0.8615, 0.3842, 0.8861], ["O", 0.6542, 0.4905, 0.6835], ["N", 0.4879, 0.4438, 0.8781], ["O", 0.336, 0.1773, 0.6382], ["B", 0.1749, 0.56, 0.8501], ["Ga", 0.7973, 0.4741, 0.7025], ["O", 0.4091, 0.1027, 0.9043], ["Ga", 0.5381, 0.8168, 0.7027], ["Ga", 0.6732, 0.1951, 0.947], ["O", 0.8214, 0.6696, 0.6402], ["Ga", 0.4478, 0.784, 0.8821], ["N", 0.0192, 0.5141, 0.9609], ["B", 0.8813, 0.0138, 0.831], ["B", 0.1235, 0.7673, 0.8659], ["O", 0.5528, 0.7196, 0.7736], ["Ga", 0.1674, 0.1518, 0.6605], ["Ga", 0.1697, 0.1739, 0.9467], ["O", 0.7229, 0.2111, 0.8109], ["O", 0.6632, 0.3394, 0.9655], ["Ga", 0.0529, 0.6223, 0.8175], ["O", 0.332, 0.6482, 0.6401], ["O", 0.8501, 0.7505, 0.7907], ["O", 0.5259, 0.5199, 0.9648], ["O", 0.1591, 0.3344, 0.964], ["N", 0.1738, 0.9826, 0.6824], ["O", 0.8232, 0.8355, 0.6891], ["O", 0.995, 0.0163, 0.6396], ["Ga", 0.3237, 0.1356, 0.7072], ["O", 0.7622, 0.4943, 0.7407], ["O", 0.6648, 0.8478, 0.9616], ["Ga", 0.6853, 0.0391, 0.7903], ["O", 0.0139, 0.4627, 0.842], ["O", 0.3348, 0.0741, 0.7453], ["O", 0.3283, 0.8002, 0.9191], ["O", 0.2368, 0.6347, 0.821], ["O", 0.2396, 0.4808, 0.8606], ["O", 0.0994, 0.8353, 0.8888], ["Ga", 0.5905, 0.0952, 0.883], ["Ga", 0.4106, 0.815, 0.8241], ["N", 0.4725, 0.8963, 0.7863], ["O", 0.1739, 0.3235, 0.6402], ["Ga", 0.6753, 0.7431, 0.8057], ["O", 0.1213, 0.0406, 0.7967], ["O", 0.1748, 0.4837, 0.6857], ["N", 0.1842, 0.8512, 0.9612], ["O", 0.5031, 0.1831, 0.6898], ["O", 0.5896, 0.2707, 0.847], ["O", 0.6911, 0.2566, 0.9093], ["Ga", 0.4688, 0.0623, 0.7681], ["B", 0.0233, 0.1456, 0.7181], ["O", 0.0007, 0.3591, 0.7818], ["Ga", 0.9891, 0.3371, 0.6676], ["Ga", 0.507, 0.3304, 0.6634], ["Ga", 0.3337, 0.9801, 0.9366], ["O", 0.6838, 0.8325, 0.6403], ["O", 0.6442, 0.2983, 0.6405], ["Ga", 0.6822, 0.6652, 0.6659], ["Ga", 0.1733, 0.685, 0.9461], ["B", 0.024, 0.4803, 0.7681], ["O", 0.0138, 0.1643, 0.6869], ["B", 0.5968, 0.2191, 0.8198], ["N", 0.0049, 0.016, 0.9623], ["N", 0.0978, 0.7895, 0.8354], ["O", 0.2486, 0.7947, 0.6877], ["O", 0.3257, 0.3646, 0.8151], ["O", 0.2501, 0.2828, 0.9129]]}, "structure_after_r2scan": {"lattice_angstrom": [[9.228, 5.328, 0.0], [-9.228, 5.328, 0.0], [0.0, 0.0, 45.357]], "sites_fractional": [["Si", 0.998, 0.4949, 0.6055], ["Si", 0.1682, 0.8323, 0.6038], ["Si", 0.9976, 0.9981, 0.6034], ["Si", 0.1669, 0.3295, 0.6036], ["Si", 0.3339, 0.6623, 0.6039], ["Si", 0.3341, 0.1653, 0.6024], ["Si", 0.4983, 0.4962, 0.6032], ["Si", 0.6671, 0.8298, 0.6041], ["Si", 0.4994, 0.9958, 0.6043], ["Si", 0.6652, 0.3262, 0.6044], ["Si", 0.8301, 0.6629, 0.6053], ["Si", 0.8345, 0.1642, 0.6042], ["C", 0.1663, 0.6646, 0.591], ["C", 0.3335, 0.9977, 0.5902], ["C", 0.1657, 0.1632, 0.5897], ["C", 0.3324, 0.4962, 0.59], ["C", 0.4999, 0.8296, 0.5907], ["C", 0.5016, 0.3317, 0.5899], ["C", 0.6645, 0.6632, 0.5902], ["C", 0.8317, 0.9974, 0.5901], ["C", 0.6676, 0.1626, 0.5905], ["C", 0.8316, 0.4962, 0.5914], ["C", 0.9998, 0.831, 0.5914], ["C", 1.0, 0.3299, 0.5905], ["Si", 0.1663, 0.6662, 0.5491], ["Si", 0.3332, 0.9993, 0.5486], ["Si", 0.1661, 0.166, 0.5483], ["Si", 0.3331, 0.4994, 0.5485], ["Si", 0.5, 0.8326, 0.5489], ["Si", 0.5009, 0.3335, 0.5485], ["Si", 0.666, 0.6659, 0.5487], ["Si", 0.8328, 0.9997, 0.5486], ["Si", 0.6672, 0.166, 0.5488], ["Si", 0.8328, 0.4992, 0.5494], ["Si", 0.0, 0.8328, 0.5491], ["Si", 0.9997, 0.3326, 0.5489], ["C", 0.1667, 0.5, 0.5349], ["C", 0.3333, 0.8333, 0.5349], ["C", 0.1667, 1.0, 0.5349], ["C", 0.3333, 0.3333, 0.5349], ["C", 0.5, 0.6667, 0.5349], ["C", 0.5, 0.1667, 0.5349], ["C", 0.6667, 0.5, 0.5349], ["C", 0.8333, 0.8333, 0.5349], ["C", 0.6667, 1.0, 0.5349], ["C", 0.8333, 0.3333, 0.5349], ["C", 0.0, 0.6667, 0.5349], ["C", 0.0, 0.1667, 0.5349], ["Si", 0.1667, 0.5, 0.4932], ["Si", 0.3333, 0.8333, 0.4932], ["Si", 0.1667, 1.0, 0.4932], ["Si", 0.3333, 0.3333, 0.4932], ["Si", 0.5, 0.6667, 0.4932], ["Si", 0.5, 0.1667, 0.4932], ["Si", 0.6667, 0.5, 0.4932], ["Si", 0.8333, 0.8333, 0.4932], ["Si", 0.6667, 1.0, 0.4932], ["Si", 0.8333, 0.3333, 0.4932], ["Si", 0.0, 0.6667, 0.4932], ["Si", 0.0, 0.1667, 0.4932], ["C", 0.1667, 0.6667, 0.4793], ["C", 0.3333, 0.0, 0.4793], ["C", 0.1667, 0.1667, 0.4793], ["C", 0.3333, 0.5, 0.4793], ["C", 0.5, 0.8333, 0.4793], ["C", 0.5, 0.3333, 0.4793], ["C", 0.6667, 0.6667, 0.4793], ["C", 0.8333, 0.0, 0.4793], ["C", 0.6667, 0.1667, 0.4793], ["C", 0.8333, 0.5, 0.4793], ["C", 0.0, 0.8333, 0.4793], ["C", 0.0, 0.3333, 0.4793], ["Si", 0.1667, 0.6667, 0.4376], ["Si", 0.3333, 0.0, 0.4376], ["Si", 0.1667, 0.1667, 0.4376], ["Si", 0.3333, 0.5, 0.4376], ["Si", 0.5, 0.8333, 0.4376], ["Si", 0.5, 0.3333, 0.4376], ["Si", 0.6667, 0.6667, 0.4376], ["Si", 0.8333, 0.0, 0.4376], ["Si", 0.6667, 0.1667, 0.4376], ["Si", 0.8333, 0.5, 0.4376], ["Si", 0.0, 0.8333, 0.4376], ["Si", 0.0, 0.3333, 0.4376], ["C", 1.0, 0.5, 0.4239], ["C", 0.1667, 0.8333, 0.4239], ["C", 0.0, 0.0, 0.4239], ["C", 0.1667, 0.3333, 0.4239], ["C", 0.3333, 0.6667, 0.4239], ["C", 0.3333, 0.1667, 0.4239], ["C", 0.5, 0.5, 0.4239], ["C", 0.6667, 0.8333, 0.4239], ["C", 0.5, 1.0, 0.4239], ["C", 0.6667, 0.3333, 0.4239], ["C", 0.8333, 0.6667, 0.4239], ["C", 0.8333, 0.1667, 0.4239], ["Si", 1.0, 0.5, 0.3821], ["Si", 0.1667, 0.8333, 0.3821], ["Si", 0.0, 0.0, 0.3821], ["Si", 0.1667, 0.3333, 0.3821], ["Si", 0.3333, 0.6667, 0.3821], ["Si", 0.3333, 0.1667, 0.3821], ["Si", 0.5, 0.5, 0.3821], ["Si", 0.6667, 0.8333, 0.3821], ["Si", 0.5, 1.0, 0.3821], ["Si", 0.6667, 0.3333, 0.3821], ["Si", 0.8333, 0.6667, 0.3821], ["Si", 0.8333, 0.1667, 0.3821], ["C", 0.1667, 0.6667, 0.3682], ["C", 0.3333, 0.0, 0.3682], ["C", 0.1667, 0.1667, 0.3682], ["C", 0.3333, 0.5, 0.3682], ["C", 0.5, 0.8333, 0.3682], ["C", 0.5, 0.3333, 0.3682], ["C", 0.6667, 0.6667, 0.3682], ["C", 0.8333, 0.0, 0.3682], ["C", 0.6667, 0.1667, 0.3682], ["C", 0.8333, 0.5, 0.3682], ["C", 0.0, 0.8333, 0.3682], ["C", 0.0, 0.3333, 0.3682], ["H", 0.1667, 0.6667, 0.3446], ["H", 0.3333, 0.0, 0.3446], ["H", 0.1667, 0.1667, 0.3446], ["H", 0.3333, 0.5, 0.3446], ["H", 0.5, 0.8333, 0.3446], ["H", 0.5, 0.3333, 0.3446], ["H", 0.6667, 0.6667, 0.3446], ["H", 0.8333, 0.0, 0.3446], ["H", 0.6667, 0.1667, 0.3446], ["H", 0.8333, 0.5, 0.3446], ["H", 0.0, 0.8333, 0.3446], ["H", 0.0, 0.3333, 0.3446], ["Si", 0.0027, 0.5064, 0.9989], ["Si", 0.1684, 0.84, 0.9988], ["Si", 0.0009, 0.0022, 0.9993], ["Si", 0.1656, 0.3359, 0.001], ["Si", 0.3341, 0.6695, 0.0016], ["Si", 0.3342, 0.1697, 0.0003], ["Si", 0.5033, 0.5038, 0.0011], ["Si", 0.666, 0.8366, 0.9997], ["Si", 0.4987, 0.0049, 0.0002], ["Si", 0.6673, 0.3378, 0.0008], ["Si", 0.8276, 0.6667, 0.9994], ["Si", 0.8329, 0.1664, 0.9994], ["C", 0.1676, 0.6712, 0.014], ["C", 0.3342, 0.0043, 0.0141], ["C", 0.1676, 0.1696, 0.0141], ["C", 0.3342, 0.5015, 0.0138], ["C", 0.5011, 0.8381, 0.0135], ["C", 0.5, 0.336, 0.0142], ["C", 0.6661, 0.6718, 0.0145], ["C", 0.8326, 0.0008, 0.0134], ["C", 0.6674, 0.1686, 0.0137], ["C", 0.8346, 0.5042, 0.0135], ["C", 0.9977, 0.8332, 0.0127], ["C", 0.9982, 0.3355, 0.0134], ["Si", 0.1662, 0.6674, 0.0553], ["Si", 0.3334, 0.0005, 0.0555], ["Si", 0.1669, 0.1669, 0.0555], ["Si", 0.3334, 0.4997, 0.0556], ["Si", 0.5005, 0.8345, 0.0555], ["Si", 0.4996, 0.3335, 0.0556], ["Si", 0.667, 0.6681, 0.0557], ["Si", 0.833, 0.9998, 0.0552], ["Si", 0.6669, 0.1668, 0.0554], ["Si", 0.8341, 0.5012, 0.0552], ["Si", 0.9992, 0.8326, 0.0548], ["Si", 0.9991, 0.3335, 0.0553], ["C", 0.1667, 0.5, 0.0693], ["C", 0.3333, 0.8333, 0.0693], ["C", 0.1667, 1.0, 0.0693], ["C", 0.3333, 0.3333, 0.0693], ["C", 0.5, 0.6667, 0.0693], ["C", 0.5, 0.1667, 0.0693], ["C", 0.6667, 0.5, 0.0693], ["C", 0.8333, 0.8333, 0.0693], ["C", 0.6667, 1.0, 0.0693], ["C", 0.8333, 0.3333, 0.0693], ["C", 0.0, 0.6667, 0.0693], ["C", 0.0, 0.1667, 0.0693], ["Si", 0.1667, 0.5, 0.111], ["Si", 0.3333, 0.8333, 0.111], ["Si", 0.1667, 1.0, 0.111], ["Si", 0.3333, 0.3333, 0.111], ["Si", 0.5, 0.6667, 0.111], ["Si", 0.5, 0.1667, 0.111], ["Si", 0.6667, 0.5, 0.111], ["Si", 0.8333, 0.8333, 0.111], ["Si", 0.6667, 1.0, 0.111], ["Si", 0.8333, 0.3333, 0.111], ["Si", 0.0, 0.6667, 0.111], ["Si", 0.0, 0.1667, 0.111], ["C", 0.1667, 0.6667, 0.1249], ["C", 0.3333, 0.0, 0.1249], ["C", 0.1667, 0.1667, 0.1249], ["C", 0.3333, 0.5, 0.1249], ["C", 0.5, 0.8333, 0.1249], ["C", 0.5, 0.3333, 0.1249], ["C", 0.6667, 0.6667, 0.1249], ["C", 0.8333, 0.0, 0.1249], ["C", 0.6667, 0.1667, 0.1249], ["C", 0.8333, 0.5, 0.1249], ["C", 0.0, 0.8333, 0.1249], ["C", 0.0, 0.3333, 0.1249], ["Si", 0.1667, 0.6667, 0.1665], ["Si", 0.3333, 0.0, 0.1665], ["Si", 0.1667, 0.1667, 0.1665], ["Si", 0.3333, 0.5, 0.1665], ["Si", 0.5, 0.8333, 0.1665], ["Si", 0.5, 0.3333, 0.1665], ["Si", 0.6667, 0.6667, 0.1665], ["Si", 0.8333, 0.0, 0.1665], ["Si", 0.6667, 0.1667, 0.1665], ["Si", 0.8333, 0.5, 0.1665], ["Si", 0.0, 0.8333, 0.1665], ["Si", 0.0, 0.3333, 0.1665], ["C", 1.0, 0.5, 0.1803], ["C", 0.1667, 0.8333, 0.1803], ["C", 0.0, 0.0, 0.1803], ["C", 0.1667, 0.3333, 0.1803], ["C", 0.3333, 0.6667, 0.1803], ["C", 0.3333, 0.1667, 0.1803], ["C", 0.5, 0.5, 0.1803], ["C", 0.6667, 0.8333, 0.1803], ["C", 0.5, 1.0, 0.1803], ["C", 0.6667, 0.3333, 0.1803], ["C", 0.8333, 0.6667, 0.1803], ["C", 0.8333, 0.1667, 0.1803], ["Si", 1.0, 0.5, 0.222], ["Si", 0.1667, 0.8333, 0.222], ["Si", 0.0, 0.0, 0.222], ["Si", 0.1667, 0.3333, 0.222], ["Si", 0.3333, 0.6667, 0.222], ["Si", 0.3333, 0.1667, 0.222], ["Si", 0.5, 0.5, 0.222], ["Si", 0.6667, 0.8333, 0.222], ["Si", 0.5, 1.0, 0.222], ["Si", 0.6667, 0.3333, 0.222], ["Si", 0.8333, 0.6667, 0.222], ["Si", 0.8333, 0.1667, 0.222], ["C", 0.1667, 0.6667, 0.236], ["C", 0.3333, 0.0, 0.236], ["C", 0.1667, 0.1667, 0.236], ["C", 0.3333, 0.5, 0.236], ["C", 0.5, 0.8333, 0.236], ["C", 0.5, 0.3333, 0.236], ["C", 0.6667, 0.6667, 0.236], ["C", 0.8333, 0.0, 0.236], ["C", 0.6667, 0.1667, 0.236], ["C", 0.8333, 0.5, 0.236], ["C", 0.0, 0.8333, 0.236], ["C", 0.0, 0.3333, 0.236], ["H", 0.1667, 0.6667, 0.2595], ["H", 0.3333, 0.0, 0.2595], ["H", 0.1667, 0.1667, 0.2595], ["H", 0.3333, 0.5, 0.2595], ["H", 0.5, 0.8333, 0.2595], ["H", 0.5, 0.3333, 0.2595], ["H", 0.6667, 0.6667, 0.2595], ["H", 0.8333, 0.0, 0.2595], ["H", 0.6667, 0.1667, 0.2595], ["H", 0.8333, 0.5, 0.2595], ["H", 0.0, 0.8333, 0.2595], ["H", 0.0, 0.3333, 0.2595], ["N", 0.4265, 0.6103, 0.9091], ["Ga", 0.3642, 0.2345, 0.8885], ["Ga", 0.615, 0.1254, 0.6661], ["O", 0.6621, 0.1136, 0.7535], ["Ga", 0.7713, 0.1481, 0.7204], ["Ga", 0.4895, 0.7746, 0.9378], ["O", 0.978, 0.5659, 0.7813], ["N", 0.6756, 0.0068, 0.6897], ["O", 0.4579, 0.9376, 0.8578], ["B", 0.6564, 0.5852, 0.95], ["Ga", 0.6652, 0.475, 0.8579], ["O", 0.5932, 0.9223, 0.9065], ["O", 0.79, 0.6499, 0.9634], ["O", 0.1801, 0.8269, 0.6411], ["N", 0.0216, 0.3571, 0.9039], ["N", 0.932, 0.0236, 0.9028], ["O", 0.8287, 0.3107, 0.6947], ["Ga", 0.428, 0.5107, 0.8425], ["O", 0.3402, 0.6738, 0.9656], ["Ga", 0.2319, 0.4435, 0.9016], ["Ga", 0.1871, 0.1979, 0.8267], ["O", 0.9217, 0.9161, 0.8454], ["Ga", 0.3393, 0.4881, 0.6685], ["Ga", 0.8823, 0.6522, 0.7603], ["O", 0.5043, 0.0197, 0.9626], ["O", 0.9733, 0.646, 0.6941], ["N", 0.003, 0.4875, 0.6427], ["Ga", 0.9472, 0.1745, 0.8802], ["Ga", 0.0396, 0.9602, 0.8819], ["O", 0.4918, 0.4894, 0.6404], ["Ga", 0.8227, 0.9887, 0.6644], ["O", 0.1383, 0.1275, 0.7288], ["O", 0.5002, 0.173, 0.7993], ["N", 0.8283, 0.1633, 0.9596], ["Ga", 0.9938, 0.3397, 0.9456], ["N", 0.0454, 0.8162, 0.7405], ["Ga", 0.8471, 0.9965, 0.9408], ["O", 0.3258, 0.1624, 0.9638], ["O", 0.1909, 0.6708, 0.8706], ["O", 0.6449, 0.5915, 0.9199], ["Ga", 0.94, 0.2964, 0.8181], ["O", 0.8389, 0.1629, 0.6418], ["Ga", 0.1698, 0.6275, 0.6608], ["Ga", 0.9864, 0.8333, 0.6999], ["B", 0.2102, 0.8812, 0.6694], ["N", 0.9929, 0.1684, 0.8359], ["O", 0.4953, 0.9906, 0.6398], ["B", 0.5207, 0.5478, 0.9034], ["O", 0.8374, 0.5248, 0.8745], ["O", 0.452, 0.799, 0.7371], ["N", 0.7732, 0.95, 0.8106], ["O", 0.9222, 0.1353, 0.736], ["O", 0.51, 0.649, 0.686], ["O", 0.2108, 0.1187, 0.8622], ["O", 0.7896, 0.1886, 0.8661], ["Ga", 0.0095, 0.8642, 0.8165], ["Ga", 0.1452, 0.0066, 0.758], ["O", 0.6295, 0.5834, 0.829], ["Ga", 0.1251, 0.7012, 0.7226], ["O", 0.4875, 0.7144, 0.8472], ["O", 0.11, 0.5451, 0.7415], ["O", 0.3327, 0.3015, 0.6854], ["B", 0.495, 0.7938, 0.7656], ["Ga", 0.8575, 0.375, 0.8861], ["O", 0.6537, 0.4895, 0.6838], ["N", 0.4906, 0.442, 0.8789], ["O", 0.3355, 0.1768, 0.6383], ["B", 0.1795, 0.5557, 0.8495], ["Ga", 0.7979, 0.473, 0.7021], ["O", 0.4018, 0.1003, 0.906], ["Ga", 0.5417, 0.8172, 0.7023], ["Ga", 0.6701, 0.1896, 0.9471], ["O", 0.8211, 0.6685, 0.6404], ["Ga", 0.4253, 0.7736, 0.8835], ["N", 0.0192, 0.5107, 0.961], ["B", 0.8893, 0.0143, 0.8304], ["B", 0.1308, 0.7664, 0.8657], ["O", 0.5589, 0.7182, 0.7744], ["Ga", 0.1675, 0.1503, 0.6605], ["Ga", 0.17, 0.1719, 0.9471], ["O", 0.7384, 0.2164, 0.8095], ["O", 0.6636, 0.3358, 0.9653], ["Ga", 0.0622, 0.6218, 0.8165], ["O", 0.3324, 0.6477, 0.6402], ["O", 0.8569, 0.7469, 0.7912], ["O", 0.5258, 0.5175, 0.9651], ["O", 0.1576, 0.3309, 0.9641], ["N", 0.1742, 0.982, 0.6826], ["O", 0.8222, 0.8349, 0.6892], ["O", 0.9946, 0.0153, 0.6398], ["Ga", 0.3247, 0.1346, 0.7073], ["O", 0.7659, 0.4929, 0.7405], ["O", 0.6637, 0.8447, 0.9618], ["Ga", 0.6929, 0.041, 0.79], ["O", 0.0185, 0.4629, 0.8416], ["O", 0.3367, 0.0675, 0.7449], ["O", 0.3267, 0.7979, 0.9195], ["O", 0.2433, 0.6316, 0.8206], ["O", 0.2387, 0.4728, 0.8605], ["O", 0.1041, 0.8321, 0.8884], ["Ga", 0.5999, 0.0787, 0.8836], ["Ga", 0.4183, 0.8147, 0.8248], ["N", 0.4802, 0.8961, 0.7867], ["O", 0.1734, 0.3223, 0.6404], ["Ga", 0.6847, 0.7439, 0.8055], ["O", 0.1283, 0.0391, 0.7969], ["O", 0.1758, 0.4829, 0.6854], ["N", 0.1816, 0.847, 0.9616], ["O", 0.5038, 0.1818, 0.6899], ["O", 0.613, 0.2906, 0.8439], ["O", 0.6864, 0.243, 0.9089], ["Ga", 0.4743, 0.0598, 0.7677], ["B", 0.027, 0.1465, 0.7183], ["O", 0.0187, 0.3668, 0.781], ["Ga", 0.9906, 0.3369, 0.6669], ["Ga", 0.507, 0.3289, 0.6634], ["Ga", 0.3313, 0.9812, 0.9382], ["O", 0.683, 0.8311, 0.6404], ["O", 0.6436, 0.2976, 0.6406], ["Ga", 0.6812, 0.6635, 0.6656], ["Ga", 0.1719, 0.6823, 0.9463], ["B", 0.0362, 0.4849, 0.7669], ["O", 0.0169, 0.1635, 0.6872], ["B", 0.6142, 0.2306, 0.8178], ["N", 0.0043, 0.0151, 0.9622], ["N", 0.1038, 0.7859, 0.8353], ["O", 0.2488, 0.7946, 0.6876], ["O", 0.335, 0.3651, 0.816], ["O", 0.2458, 0.2771, 0.9128]]}, "definitions": "The barrier for holes is the channel's valence edge less the insulator's, and that for electrons is the insulator's conduction edge less the channel's. By our own rule, the glass's valence edge passes over one filled level for every 20 anions, which in oxides usually puts it 0.2 to 0.7 eV under the highest, and with nitrogen can put it further. Its conduction edge passes over up to as many empty levels that are spread over fewer than ten atoms.", "run_times": ["r²SCAN and HSE06 on the channel's crystal (8 atoms): 8 s on 16 vCPUs (Intel Xeon).", "melt, quench and vibrations of the glass with PET-MAD, 6 runs (130 atoms): 2,756 to 4,116 s each on 4 vCPUs (AMD EPYC).", "r²SCAN relaxation of the glass in the DFT code, 6 runs (130 atoms): 317 to 562 s each on 16 vCPUs (Intel Xeon).", "levels of the glass in the DFT code, once with HSE06 and twice with dielectric-dependent PBE0, 6 runs (130 atoms): 560 to 943 s each on 16 vCPUs (Intel Xeon).", "melt and quench of the insulator on the channel with PET-MAD, 10 runs (297 atoms): 691 to 2,737 s each on 16 vCPUs (AMD EPYC, Intel Xeon).", "r²SCAN relaxation of the stack in the DFT code, 10 runs (393 atoms): 170 to 499 s each on 16 vCPUs (Intel Xeon)."]}